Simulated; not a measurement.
{"formula": "CrPt4CuGa2", "space_group": "P4/mmm", "property": "magnetic ground state among collinear orders", "method": {"name": "r²SCAN", "program": "dft", "known_error": "On metals of V to Ni other than oxides and halides in our tests, it told rightly whether a magnet has a net moment or is an antiferromagnet in 82 of 96, made strong magnets' net moments 14% too large on average, and gave moments to 13 of 22 that have no magnetic order. Its competing phases and elements may have used any of our builds. Put on one zero, their energies agreed within 0.13 meV per atom in nine of ten, but about one magnetic run in fifty ended in another state."}, "notes": ["The moments are spins alone, and a site's is that within a sphere whose radius is about 0.4 of its atom's shortest bond.", "The values with spin–orbit coupling rest on a further run, with no atom moved and the spins started along c. All the others leave it out.", "r²SCAN puts the magnetic metals Cr, Fe and Co too low in energy beside many of their compounds, so one that has been made can seem unstable, most of all where that element is among its competing phases.", "Plain r²SCAN's moments in the antiferromagnetic metals that we tested were about right where the measured ones are large, but 1 to 2 μB too high where those are about 2 μB or less. Plain r²SCAN also gives moments, small or large, to many metals that have no magnetic order."], "caution": "Some of these results are doubtful; see the notes after them.", "structure": {"cell": {"a": 3.99, "c": 7.19}, "sites": [["Cr", "1a", 0, 0, 0], ["Pt", "4i", 0, 0.5, 0.2534], ["Cu", "1d", 0.5, 0.5, 0.5], ["Ga", "1b", 0, 0, 0.5], ["Ga", "1c", 0.5, 0.5, 0]], "relaxed_in": "r²SCAN", "starting_structure": "a calculated one from the Open Quantum Materials Database"}, "values": {"magnetic_order": "antiferromagnetic", "kind_of_order_is_decided_in_this_method": true, "net_moment_μB_per_formula_unit": 0.0, "site_moments_μB": {"Cr": [3.36, -3.36]}, "with_spin_orbit": {"sizes_of_spin_moments_μB": {"Cr": 3.34}}, "without_it_on_the_same_k_points": {"sizes_of_spin_moments_μB": {"Cr": 3.36}}, "list_of_orders": [{"order": "the ground state's order (spins opposed in half of the Cr–Cr pairs at 4.01 Å and all at 7.12 Å)", "energy_meV_per_magnetic_atom": -23}, {"order": "spins opposed in half of the Cr–Cr pairs at 4.01 Å and none at 7.12 Å", "energy_meV_per_magnetic_atom": -18.4}, {"order": "parallel spins", "energy_meV_per_magnetic_atom": 0}, {"order": "spins opposed in all of the Cr–Cr pairs at 4.01 Å and all at 7.12 Å", "energy_meV_per_magnetic_atom": 9.8}]}, "ground_state": {"method": "r²SCAN", "program": "dft", "energy_above_hull_meV_per_atom": 33}, "notes_on_the_results": {"notes": ["By their coarse meshes of k-points, the list's energies can be several meV off.", "Spins are opposed in half of the Cr–Cr pairs at 3.99 Å and in all at 5.64 Å. The spins form alternating (101) layers, 3.5 Å apart.", "This is the lowest state found from six collinear starts. The list's distances and energies, per Cr, are from rougher runs with fewer k-points, on the structure relaxed from parallel spins. With the two compared states relaxed and with the full k-points, this state lies 28 meV per Cr below parallel spins. The list leaves out further states, from +31 up.", "In its magnetic order, a distortion strains the crystal by up to 0.2%, which is averaged out in the structure that is given."]}}